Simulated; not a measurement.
{"formula": "C8H12Br4CuN6", "space_group": "P2_1/c", "property": "effective masses", "method": {"name": "r²SCAN+rVV10 without spin–orbit coupling or phonons, as the bare bands' conductivity masses, averaged over each edge's carriers at 300 K", "program": "The DFT code and BoltzTraP2 26.3.1"}, "notes": ["A carrier's mass is the harmonic mean over directions.", "The distance to the next band is the least at one k-point, among the states within 0.1 eV of the edge.", "The moments are held in their order, which a real crystal may have lost at 300 K. Another order, even of nearly the same energy, can halve or double a heavy mass.", "Values are capped at 50 mₑ. A heavier mass is only rough, and the interpolation's noise can make it far too light.", "The remaining notes are on the crystal's structure and ground state.", "r²SCAN binds monovalent Cu in halides too weakly against divalent Cu and the metal, by 0.3 to 0.5 eV for each Cu atom in our tests against measurement. So it makes the real CuCl, CuBr and CuI unstable, and halides with less Cu too stable.", "Without a U, the gap in r²SCAN+rVV10 of a compound with moments on an open d shell can be several times too narrow.", "r²SCAN+rVV10 can choose the wrong magnetic order, or give one to a crystal that really has none."], "caution": "Some of these results are doubtful; see the notes after them.", "structure": {"cell": {"a": 7.215, "b": 13.764, "c": 7.303, "beta": 100.84}, "sites": [["Cu", "2a", 0, 0, 0], ["C", "4e", 0.1289, 0.2425, 0.532], ["C", "4e", 0.3693, 0.1626, 0.9698], ["C", "4e", 0.3938, 0.1671, 0.4452], ["C", "4e", 0.4747, 0.2437, 0.9352], ["N", "4e", 0.0343, 0.7338, 0.9128], ["N", "4e", 0.2004, 0.1687, 0.0151], ["N", "4e", 0.2225, 0.1612, 0.4927], ["H", "4e", 0.095, 0.7041, 0.376], ["H", "4e", 0.0899, 0.6683, 0.8857], ["H", "4e", 0.1611, 0.0943, 0.4964], ["H", "4e", 0.3888, 0.7358, 0.6034], ["H", "4e", 0.4236, 0.0897, 0.9585], ["H", "4e", 0.4557, 0.0989, 0.4143], ["Br", "4e", 0.1757, 0.5511, 0.2527], ["Br", "4e", 0.2586, 0.5572, 0.7374]], "relaxed_in": "r²SCAN+rVV10", "starting_structure": "a measured one from the Crystallography Open Database"}, "values": {"electron_mass_mₑ": 33, "electron_masses_by_direction_mₑ": {"at 2° from the normal to the ab plane": 18, "along b": 37, "at 2° from a": "over 50"}, "electron_density_of_states_mass_mₑ": 11, "effective_density_of_conduction_states_at_300_K_per_cm3": 9.2e+20, "distance_to_the_next_conduction_band_of_its_spin_eV": 0.0, "hole_mass_mₑ": 15, "hole_masses_by_direction_mₑ": {"at 11° from [10−1]": 7.7, "at 12° from [101]": 20, "along b": "over 50"}, "hole_density_of_states_mass_mₑ": 9.6, "effective_density_of_valence_states_at_300_K_per_cm3": 7.5e+20, "distance_to_the_next_valence_band_of_its_spin_eV": 0.0}, "ground_state": {"method": "r²SCAN+rVV10", "program": "dft", "energy_above_hull_meV_per_atom": 168, "magnetic_order": "antiferromagnetic"}, "notes_on_the_results": {"notes": ["Electrons: 17.9 mₑ at 2° from the normal to the ab plane, 37.0 along b and 130 at 2° from a, with a harmonic mean of 33.1. Their density-of-states mass, with all bands and valleys, is 11.0 mₑ. At the edge's own wavevector, the next band of its spin lies 0.03 eV higher. Among the states within 0.1 eV of the edge, that vertical distance falls to zero.", "Holes: 7.71 mₑ at 11° from [10−1], 19.5 at 12° from [101] and 80 along b, with a harmonic mean of 15.5. Their density-of-states mass, with all bands and valleys, is 9.61 mₑ. At the edge's own wavevector, the next band of its spin lies 0.01 eV lower. Among the states within 0.1 eV of the edge, that vertical distance falls to zero.", "The gap of these bands, 1.03 eV, is well under HSE06's, 2.30, but HSE06 can overstate the gaps of such compounds, so either may be the nearer.", "The magnetic cell is twice as large as the crystal's primitive cell. That folds the bands, so the next band can be the same one, brought from another wavevector."], "on_the_method": {"known_error": "We have no test on magnets or on crystals of molecules or on bands as narrow as its electrons' and holes', whose masses depend strongly on the functional, and whose real carriers often hop as small polarons."}}, "run_times": {"this_property": ["r²SCAN+rVV10 single point with band energies, 7 runs (124 atoms, 32 k-points, spin-polarised): from 3.8 min (bands at 2 k-points) to 29 min (bands at 160 k-points) on 16 vCPUs (Intel Xeon), summing to 1.8 h.", "BoltzTraP2, band interpolation and Boltzmann transport (124 atoms, 16 bands, 85 irreducible k-points): 2 s on 4 vCPUs (Intel Xeon).", "Together these used 29 vCPU-hours."]}}